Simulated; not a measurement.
{"formula": "ZnPtO3", "space_group": "R-3", "property": "orbital make-up of the electronic states", "method": {"name": "r²SCAN, with Löwdin's projections of the states", "program": "our DFT code", "known_error": "In our tests on 61 crystals, our DFT code and VASP agreed within 0.05 eV on a centre and 1 point on a share nine times in ten, but another choice of orbitals often changes a share by 10 to 60% of itself, and typically moves a centre by 0.1 eV, or by 0.3 for an early metal's d and 0.7 for a metal's p."}, "notes": ["Our DFT code projects the states on free atoms' orbitals, made orthogonal by Löwdin's method, and our own script averages over energy, so counts and shares are approximate.", "A shell's centre is the mean energy of the middle 80% of its filled states, over all its element's atoms, and its marks are the means around their 10% and 90% points. Its count includes its share of the bonds, so a formally empty shell has one too.", "What a shell has below the lowest energy that is counted, as in the 2s bands of N, O and F, is left out, so its count can be short.", "In our tests against measurement (in arXiv:1505.05245 and arXiv:2007.11150), r²SCAN put the d states of Zn and Cd 1.6 to 3.2 eV too high.", "Energies are from the valence-band top, and states are counted down to −12 eV, or −17 for Zn 3d. A shell may have gaps between its marks, so its centre is a mean and needn't be a level. Weight in a distant band can pull a mark far out, and the centre too.", "The shares of the highest filled and the lowest empty state are means over any states that are degenerate with them. Those within 0.3 eV can differ, since a flatter band nearby can outweigh that state.", "The rest of the states lies in shells that aren't named, such as most elements' outer s, or in no orbital, as between the atoms. Most metals' empty p shells aren't projected on, so their neighbours' counts and shares take in part of that weight.", "These states are calculated without spin–orbit coupling, which would split Pt 5d.", "The remaining notes are on the crystal's structure and ground state.", "The gap of an oxide of Zn, Cd, In or tetravalent Sn in r²SCAN is often half the real one."], "values": {"filled_shells": {"Zn 3d": {"electrons_per_atom": 9.9, "centre_eV": -5.14, "lower_mark_eV": -6.5, "upper_mark_eV": -3.4}, "Pt 5d": {"electrons_per_atom": 7.6, "centre_eV": -3.67, "lower_mark_eV": -7.1, "upper_mark_eV": -0.5}, "O 2p": {"electrons_per_atom": 5.0, "centre_eV": -3.97, "lower_mark_eV": -7.1, "upper_mark_eV": -0.8}}, "shares_within_0.3_eV_of_the_valence_band_top_percent": {"O 2p": 56, "Pt 5d": 37, "Zn 3d": 5, "the rest": 3}, "shares_within_0.3_eV_of_the_conduction_band_bottom_percent": {"Pt 5d": 48, "O 2p": 33, "Zn 3d": 1, "the rest": 19}, "shares_of_the_highest_filled_state_percent": {"O 2p": 59, "Pt 5d": 34, "Zn 3d": 5, "the rest": 2}, "shares_of_the_lowest_empty_state_percent": {"Pt 5d": 48, "O 2p": 30, "the rest": 22}}, "structure": {"cell": {"a": 5.228, "c": 13.752}, "sites": [["Zn", "6c", 0, 0, 0.1297], ["Pt", "6c", 0, 0, 0.3409], ["O", "18f", 0.0128, 0.3125, 0.2524]], "relaxed_in": "r²SCAN", "starting_structure": "a calculated one from the Alexandria database"}, "ground_state": {"method": "r²SCAN", "program": "our DFT code", "energy_above_hull_meV_per_atom": 40, "magnetic_order": "none"}, "run_times": {"this_property": ["Our DFT code, r²SCAN single point with density of states (10 atoms, 6×6×6 k-mesh, 13×13×13 k-mesh for the density of states): 13 s on 16 vCPUs (AMD EPYC)."]}}